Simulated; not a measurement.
{"formula": "Mg2Pd5Pt5", "space_group": "C2/m", "property": "optical response and colour of a metal", "method": {"name": "r²SCAN", "program": "dft", "known_error": "In our tests on 21 metals, its reflectance near 633 nm missed the measured one by 4 percentage points in the median, but by 19 to 28 in copper, TiN and AuAl₂, and in an earlier test by 38 in VN."}, "notes": ["The spectrum is that of independent particles, without local fields or spin–orbit coupling. The free electrons' damping isn't calculated, but taken as 0.1 eV. The transitions between bands are smeared by 0.1 eV, and their lifetimes, which would smooth peaks and dips, are left out.", "A reflectance is a flat surface's at normal incidence, and the colour is that of its mirror reflection in daylight. They and ε are means over polarisations. The film is free-standing and has that mean ε, and the sunlight is AM1.5G. The sphere is far smaller than the wavelength, and a value for a range is a mean over photon energy.", "The lowest plasmon is taken as the first energy at which ε₁ rises through zero with an ε₂ under 2, or under 5 if that zero is sharp."], "values": {"unscreened_plasma_energy_of_free_electrons_eV": 4.38, "least_unscreened_plasma_energy_over_polarisations_eV": 2.83, "polarisation_of_plasmon_and_onset": "in the direction in which the crystal conducts best", "lowest_plasmon_eV": null, "interband_onset_eV": null, "reflectance_percent": {"450 nm": 63, "550 nm": 68, "633 nm": 69, "650 nm": 70}, "permittivity_at_633_nm": {"ε1": -13, "ε2": 21}, "interband_ε2": {"0.5 eV": 135, "0.75 eV": 76, "1 eV": 51, "1.25 eV": 39, "1.5 eV": 29, "2 eV": 20, "3 eV": 11, "5 eV": 4.9}, "plasmonic_quality_−ε1/ε2_at_633_nm": 0.63, "colour_CIELAB": {"L*": 86, "a*": 0, "b*": 4, "C*": 4}, "sunlight_absorbed_by_an_opaque_piece_percent": 28, "daylight_through_a_10_nm_film_percent": 21, "width_of_hyperbolic_range_eV": 0.0, "absorption_of_a_small_sphere_in_water_um2_per_um3": {"400 to 700 nm": 16, "700 to 1350 nm": 3.2}, "mean_interband_ε2_from_800_to_2500_nm": 59}, "structure": {"cell": {"a": 11.747, "b": 3.933, "c": 8.761, "beta": 116.11}, "sites": [["Mg", "4i", 0.1578, 0, 0.4999], ["Pd", "2a", 0, 0, 0], ["Pd", "4i", 0.0833, 0, 0.7508], ["Pd", "4i", 0.2486, 0, 0.2549], ["Pt", "2d", 0, 0.5, 0.5], ["Pt", "4i", 0.3333, 0, 0.9997], ["Pt", "4i", 0.4123, 0, 0.7439]], "relaxed_in": "r²SCAN", "starting_structure": "a calculated one from the Alexandria database"}, "ground_state": {"method": "r²SCAN", "program": "dft", "energy_above_hull_meV_per_atom": 63, "magnetic_order": "none"}, "notes_on_the_results": {"notes": ["The free electrons' plasma energy is 4.38 eV (5.0 along b, 5.0 at 4° from a and 2.8 nearly perpendicular to the ab plane). The plasmon is given for light polarised in the direction in which the crystal conducts best. That polarisation's ε₁ first rises through zero at 7.61 eV, but with an ε₂ of 3.0 that is too damped to count as a plasmon. With such a loss a zero counts only if its width is under a fifth of its energy, and this one's width is 5.94 eV. That polarisation has no plasmon up to 24 eV.", "For light polarised in the direction in which the crystal conducts best, the ε₂ of the transitions between bands is already over 1 at 0.3 eV, the lowest energy that is looked at, so no onset is given.", "At 633 nm, depending on the polarisation, the reflectance runs from 66 to 72%, a contrast of 6 points.", "The absorption of a small sphere of it in water has no strong, clear peak between 0.5 and 5 eV, but rises to 96 μm² per μm³ by 5 eV. The sphere's plasmon needs ε₁ near −3.5 and a small ε₂.", "From 7.61 eV to 7.72 eV, ε₁ is negative for one polarisation and positive for another. But to count as hyperbolic it has to be larger in size than ε₂ in both, and no such range is 0.05 eV wide. Within that stretch it comes nearest at 7.65 eV, where ε is −0.04 + 3.0i nearly perpendicular to the ab plane and 0.05 + 3.0i along b."]}, "run_times": {"this_property": ["r²SCAN single point with independent-particle optics (12 atoms, 400 k-points, 208 bands, k·p interpolation between the k-points): 2.9 min on 16 vCPUs (Intel Xeon)."]}}